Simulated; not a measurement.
{"formula": "SrBi2O4", "space_group": "I4_1", "property": "band gap under pressure", "method": {"name": "r²SCAN, from cells of slightly less and more volume with the shape and atoms relaxed, at 0 K", "program": "dft", "known_error": "In our tests of r²SCAN on nine mostly stiff crystals without moments, the gap's dE/d ln V was on average 1.0 eV from the measured one and its dE/dP 7 meV per GPa, though a soft crystal's error per GPa can be many times that."}, "notes": ["The slopes leave out spin–orbit coupling, which can change them.", "The remaining notes are on the crystal's structure and ground state.", "With spin–orbit coupling a gap in r²SCAN is usually too narrow, so it needn't be nearer the real one than the gap without."], "caution": "The crystal's structure or ground state is in some doubt; see the notes after the results.", "structure": {"cell": {"a": 6.901, "c": 11.013}, "sites": [["Sr", "4a", 0, 0, 0], ["Bi", "8b", 0.0454, 0.2527, 0.621], ["O", "8b", -0.0065, 0.295, 0.862], ["O", "8b", 0.142, 0.3278, 0.4376]], "relaxed_in": "r²SCAN", "starting_structure": "a calculated one from the Alexandria database"}, "values": {"gap_slope_with_pressure_meV_per_GPa": -30.7, "gap_slope_with_log_volume_eV": 1.56, "least_direct_gap_slope_with_log_volume_eV": 1.4, "hydrostatic_bulk_modulus_GPa": 50.7}, "ground_state": {"method": "r²SCAN", "program": "dft", "energy_above_hull_meV_per_atom": 113, "band_gap_eV": 2.82, "band_gap_with_spin_orbit_eV": 2.66, "magnetic_order": "none"}, "notes_on_the_results": {"notes": ["With 2% less and more volume (steps of 0.02 in ln V), and the shape and atoms relaxed, the pressure changes by +1.08 and −0.94 GPa, which is a bulk modulus of 50.7 GPa. Each 1% of volume changes a by 0.44% and c by 0.11%.", "The r²SCAN gap changes by −31 meV when squeezed and by +31 meV when stretched, so dE/d ln V is 1.56 eV and dE/dP is −30.7 meV per GPa.", "The least direct gap changes by −28 meV when squeezed and by +28 meV when stretched, so its dE/d ln V is 1.40 eV and its dE/dP is −27.7 meV per GPa.", "The remaining notes are on the crystal's structure and ground state.", "The crystal's relaxation moved far from the starting structure.", "The crystal lies 113 meV per atom above another structure of this formula, one from the Materials Project in space group C2/m.", "Without spin–orbit coupling, a wide gap in r²SCAN of an oxide of Bi is typically within about 10% of the measured edge of absorption."]}, "run_times": {"this_property": ["r²SCAN relaxation in a fixed cell, 7 runs (14 atoms, 144 k-points): from 12 s (3 steps) to 48 s (7 steps) on 16 vCPUs (AMD EPYC), summing to 2.4 min.", "r²SCAN single point with band energies, 3 runs (14 atoms, bands at 42 k-points): from 19 s (32 k-points) to 25 s (4×4×4 k-mesh) on 4 vCPUs (AMD EPYC), summing to 65 s.", "Together these used 42 vCPU-minutes."]}}